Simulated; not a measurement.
{"formula": "TlRuCl6", "space_group": "C2/c", "property": "electric field gradients and quadrupole couplings", "method": {"name": "r²SCAN+rVV10", "program": "dft", "known_error": "In our tests on 74 crystals, none a known magnet or with a U, 83 quadrupole couplings lay typically 10% from the measured ones, but small ones can be far off, and in four salts with nearly degenerate d orbitals Fe's Mössbauer splittings were mostly 1.6 to 3 times too large."}, "notes": ["The gradients are for atoms at rest. Vzz is the tensor's principal value of largest size. A coupling is the size of eQVzz/h, for the isotope's tabulated quadrupole moment Q (Stone, IAEA, INDC(NDS)-0833, 2021). A site's number counts its element's sites in the structure's order.", "Spin–orbit coupling is left out, which can move the gradients at and beside Tl. In our tests it moved some heavy elements' by next to nothing, and Bi's in Bi₂Se₃ by over half.", "We haven't compared a gradient at Tl with measurement, so the known error doesn't cover it.", "The gradients are those of the magnetic state, whose order, uneven filling of the orbitals or slight distortion can give a site a gradient or an asymmetry that the structure's symmetry forbids. Where it makes a site's atoms differ, the largest is given. An NQR line leaves out the hyperfine field of that order, which would split it.", "The remaining notes are on the crystal's structure and ground state.", "Without a U, the gap in r²SCAN+rVV10 of a compound with moments on an open d shell can be several times too narrow.", "The magnetic orders were compared without spin–orbit coupling, which is strong on Ru, and can change which is lowest.", "r²SCAN+rVV10 can choose the wrong magnetic order, or give one to a crystal that really has none."], "caution": "The crystal's structure or ground state is in some doubt; see the notes after the results.", "values": {"sites": {"Tl": {"Vzz_1e21_V_per_m2": 3.91, "asymmetry": 0.06}, "Ru": {"Vzz_1e21_V_per_m2": -3.42, "asymmetry": 0.3, "isotope": "101Ru", "quadrupole_coupling_size_MHz": 38.0, "highest_NQR_line_MHz": 11.2}, "Cl1": {"Vzz_1e21_V_per_m2": 16.3, "asymmetry": 0.25, "Vzz_axis": "towards a neighbouring Ru", "isotope": "35Cl", "quadrupole_coupling_size_MHz": 32.1, "highest_NQR_line_MHz": 16.2}, "Cl2": {"Vzz_1e21_V_per_m2": 16.9, "asymmetry": 0.42, "Vzz_axis": "towards a neighbouring Ru", "isotope": "35Cl", "quadrupole_coupling_size_MHz": 33.4, "highest_NQR_line_MHz": 17.2}, "Cl3": {"Vzz_1e21_V_per_m2": 16.3, "asymmetry": 0.22, "Vzz_axis": "towards a neighbouring Ru", "isotope": "35Cl", "quadrupole_coupling_size_MHz": 32.2, "highest_NQR_line_MHz": 16.2}}}, "structure": {"cell": {"a": 9.68, "b": 8.105, "c": 10.51, "beta": 93.48}, "sites": [["Tl", "4e", 0, 0.5132, 0.25], ["Ru", "4c", 0.25, 0.25, 0], ["Cl", "8f", 0.0332, 0.1748, 0.9207], ["Cl", "8f", 0.1862, 0.2082, 0.2065], ["Cl", "8f", 0.1827, 0.4766, 0.5067]], "relaxed_in": "r²SCAN+rVV10", "starting_structure": "a calculated one from the Alexandria database"}, "ground_state": {"method": "r²SCAN+rVV10", "program": "dft", "energy_above_hull_meV_per_atom": 22, "magnetic_order": "antiferromagnetic"}, "notes_on_the_results": {"notes": ["By Löwdin's projections, Cl1's p orbital along the axis of Vzz holds 1.59 electrons, and the two across it 1.84 each on average; Cl2's p orbital along the axis of Vzz holds 1.59 electrons, and the two across it 1.85 each on average; Cl3's p orbital along the axis of Vzz holds 1.59 electrons, and the two across it 1.84 each on average. These counts move charge from anions to cations, so they compare only between sites with like neighbours, and to about 0.03 electron. In our tests such counts followed large changes of a gradient, but not always those of about 10%.", "The remaining notes are on the crystal's structure and ground state.", "The ground state's band edges weren't searched for again with spin–orbit coupling, so its gap with that may be too wide."]}, "run_times": {"this_property": ["r²SCAN+rVV10 single point with electric field gradients (32 atoms, 48 k-points, spin-polarised): 67 s on 16 vCPUs (Intel Xeon).", "r²SCAN+rVV10 single point (32 atoms, 48 k-points, spin-polarised): 76 s on 16 vCPUs (Intel Xeon).", "Together these used 38 vCPU-minutes."]}}